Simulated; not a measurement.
{"formula": "MgPd5Pt2", "space_group": "Pbam", "property": "plasma frequency and Fermi velocity", "method": {"name": "r²SCAN", "program": "The DFT code and BoltzTraP2 26.3.1", "known_error": "In our tests on 28 metals, its plasma frequencies missed the measured ones by 13% in the median and were mostly too high, most of all in the magnets Fe and FeSn, at 1.7 and 2.6 times the measured."}, "notes": ["BoltzTraP2 interpolated the bands from 14190 irreducible k-points. The sums over the Fermi surface are at 300 K, without spin–orbit coupling. The plasma frequency is Drude's, unscreened. All electrons are taken to have one mean free path λ, which isn't calculated. Correlations that make electrons heavier are left out."], "structure": {"cell": {"a": 5.499, "b": 11.042, "c": 3.969}, "sites": [["Mg", "2a", 0, 0, 0], ["Pd", "2c", 0, 0.5, 0], ["Pd", "4g", 0.0165, 0.2472, 0], ["Pd", "4h", 0.2387, 0.8766, 0.5], ["Pt", "4h", 0.2381, 0.6261, 0.5]], "relaxed_in": "r²SCAN", "starting_structure": "a calculated one from the Alexandria database"}, "values": {"plasma_frequency_eV": 4.16, "rms_fermi_velocity_1e5_m_per_s": 2.82, "resistivity_times_mean_free_path_1e-16_ohm_m2": 10.1, "lowest_plasma_frequency_eV": 3.75, "highest_plasma_frequency_eV": 4.7, "resistivity_times_mean_free_path_along_best_axis_1e-16_ohm_m2": 8.68, "resistivity_times_mean_free_path_along_worst_axis_1e-16_ohm_m2": 11.0}, "ground_state": {"method": "r²SCAN", "program": "dft", "energy_above_hull_meV_per_atom": 20, "magnetic_order": "none"}, "notes_on_the_results": {"notes": ["The plasma frequency is 4.70 eV along a, 3.97 along b and 3.75 along c, with a root mean square of 4.16. On their own k-mesh, these sums have 1.25 states per eV and atom at the Fermi level.", "The resistivity times λ is 8.68 × 10⁻¹⁶ Ω m² along a, 10.9 along c and 11.0 along b, with a harmonic mean of 10.1."]}, "run_times": {"this_property": ["r²SCAN single point with band energies, 54 runs (16 atoms, 180 k-points): from 18 s (bands at 64 k-points) to 1.7 min (bands at 546 k-points) on 16 vCPUs, summing to 34 min.", "BoltzTraP2, band interpolation and Boltzmann transport, 5 runs (16 atoms): from 7 s (17 bands, 159 irreducible k-points) to 59 s (16 bands, 2,608 irreducible k-points) on 4 vCPUs (AMD EPYC), summing to 1.7 min.", "BoltzTraP2, band interpolation and Boltzmann transport, 2 runs (16 atoms, 17 bands): 2.8 min (7,092 irreducible k-points) and 10 min (14,190 irreducible k-points) on 32 vCPUs.", "Together these used 16 vCPU-hours."]}}